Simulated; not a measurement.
{"formula": "RbZn2(HPO4)(PO4)", "space_group": "P-1", "property": "point defect", "of": {"defect": "Ba on Rb's site"}, "method": {"name": "r²SCAN supercell at one k-point, searched from several starting structures in PBEsol, corrected for its size, and set against HSE06's band edges", "program": "VASP 6.6.1, with our DFT code for the band edges and the permittivity, and pydefect 0.10.1 for the correction"}, "notes": ["Charges from +1 to −1 were calculated, in a supercell of 84 atoms whose images lie 11.4 Å apart. There, at one mean-value k-point, away from Γ, VASP relaxed eleven defect structures with PBEsol, and then, with r²SCAN, the best at each charge that the defect held. A relaxation stops, often at its first step in the second functional, once it is predicted to gain under 4 meV more in the first or 8 meV in the second, and that gain is counted. One that runs out of steps may have up to 50 meV left. The size correction (after Kumagai and Oba) uses a static permittivity of 5.0 to 5.9 by axis.", "Only the nearest neighbours are listed, so longer bonds may be left out.", "The remaining notes are on the crystal's structure and ground state.", "The gap in r²SCAN is typically 20 to 30% too narrow, by our tests."], "caution": "Some of these results are doubtful; see the notes after them.", "values": {"stable_charges": null, "transition_levels": null, "formation_energy_with_fermi_level_at_valence_band_top_eV": null, "formation_energy_with_fermi_level_in_mid_gap_eV": null}, "structure": {"cell": {"a": 5.237, "b": 8.87, "c": 9.76, "alpha": 75.36, "beta": 77.3, "gamma": 73.74}, "sites": [["Rb", "2i", 0.2079, 0.2064, 0.3213], ["Zn", "2i", 0.1144, 0.1166, 0.7734], ["Zn", "2i", 0.3094, 0.3887, 0.8883], ["H", "2i", 0.44, 0.5797, 0.5963], ["P", "2i", 0.17, 0.7443, 0.9506], ["P", "2i", 0.3876, 0.7471, 0.3862], ["O", "2i", 0.0282, 0.2686, 0.9021], ["O", "2i", 0.0706, 0.9046, 0.8528], ["O", "2i", 0.0849, 0.7971, 0.3863], ["O", "2i", 0.1475, 0.6116, 0.8823], ["O", "2i", 0.4285, 0.6951, 0.5493], ["O", "2i", 0.4557, 0.7265, 0.9757], ["O", "2i", 0.4732, 0.3983, 0.6844], ["O", "2i", 0.4834, 0.1119, 0.6801]], "relaxed_in": "r²SCAN", "starting_structure": "a measured one from the Crystallography Open Database"}, "ground_state": {"method": "r²SCAN", "program": "our DFT code", "energy_above_hull_meV_per_atom": 0, "magnetic_order": "none"}, "notes_on_the_results": {"notes": ["The band edges are HSE06's, by our DFT code, 6.0 eV apart. Aligned by the mean electrostatic potential, HSE06's valence-band top lies 0.91 eV below r²SCAN's, and its conduction-band bottom 0.40 eV above r²SCAN's, whose gap is 4.65 eV with the supercell's settings. Unless it is said below, a deep level stays put while those edges move, so its depth changes by that edge's shift.", "The defect's levels aren't settled, since at a charge of −1 the whole cell rearranged. Started from the same rearrangement, the perfect supercell gains nothing that matters in PBEsol, so the rearrangement is the defect's own, and reaches too far for this cell.", "The study goes on without counting those runs of the defect, so none of the numbers below is settled. That leaves no calculated state at a charge of −1, though one there may be stable. It may lie far lower, so any formation energy below may be far too high, and any charge beyond those that were calculated is a guess. As the Fermi level rises through the gap, the defect's charge goes from +1 to 0. (+1/0) lies 4.98 eV above the valence-band top and 0.98 eV below the conduction-band bottom: its electron traps itself on a single Zn (one with 4 O neighbours). That comes from the closed shell's own orbital, counted from the band edge, which avoids the self-interaction that spreads such a carrier. This level moves with that edge, so HSE06's shift is no part of its depth.", "At a charge of +1, it has 7 O at 2.71 to 3.10 Å and 2 H at 3.40 Å, where Rb had 7 O at 2.84 to 3.25 Å and 2 H at 3.32 to 3.42 Å. At a charge of 0 the defect has the trapped electron. 54% of its orbital is on one Zn, with 28% in all on three O nearby. The Zn's 4 bonds to O, of 1.91 to 2.03 Å, lengthen by between 0.11 and 0.38 Å. The Zn moves 0.37 Å relative to those neighbours.", "Formation energy, not settled: 0.82 eV with the Fermi level in mid-gap (−2.16 eV at the valence-band top and 2.81 eV at the conduction-band bottom), under the conditions of growth that favour the defect most, with chemical potentials, counted from the elements at 0 K, of −6.44 eV for Ba and −3.10 eV for Rb, in equilibrium with H₂ gas at 1000 K and 1 bar and solid BaZn₂(PO₄)₂ from the Materials Project. Where the energy is below zero, the defect would form until it had moved the Fermi level.", "At a charge of 0 the defect can capture a hole from the valence-band top, which frees 4.98 eV. Its luminescence isn't settled, since its levels aren't, so these numbers are only for information. The atoms then move, by 7.8 amu^½ Å in mass-weighted distance, and give 2.16 eV to phonons, so the emission peaks at 2.82 eV. Of that relaxation, 0.37 eV is the correction for the cell's size, mostly for the ions' polarisation beyond it. The motion and its forces are only those within the cell. By the forces that set off that motion, the phonons' mean energy is 58 meV, and so the Huang–Rhys factor is 38. That makes the band 0.83 eV wide at half its height in the cold, and 0.93 eV at 300 K. The two states' parabolas cross 0.92 eV up, which is the classical barrier to capture without light. Any error in HSE06's gap passes into these energies.", "At a charge of −1 the extra electrons spread widely from each of the search's usual starting structures that settled in PBEsol, whose conduction band lies too low. So four distorted starting structures were relaxed again at a k-point where that band lies 0.56 eV higher. The lowest structure that kept those electrons localised was relaxed in r²SCAN at the usual k-point, but gave no such state there. A DX centre isn't ruled out.", "These further numbers aren't settled. A state at a charge of −1 isn't counted, since the whole cell rearranged. If it is counted, then by r²SCAN's own states, at +1, 0 and −1, without the trapped one, (+1/−1) lies 0.74 eV below the conduction-band bottom."], "on_the_method": {"known_error": "Twenty donors' levels were 0.15 eV from measured ones on average, but the seven deeper than 0.1 eV were 0.4 off and the worst 1.4; formation energies were 0.5 eV off for Schottky and Frenkel pairs, nearly all in halides, and a like calculation of neutral oxygen vacancies was 0.8 eV off."}}, "run_times": {"this_property": ["Our DFT code, r²SCAN single point (28 atoms, 24 k-points): 17 s on 4 vCPUs (AMD EPYC).", "Our DFT code, HSE06 single point with band energies (28 atoms, 18 k-points, bands at 1 k-point): 3.2 min on 16 vCPUs (AMD EPYC).", "Our DFT code, r²SCAN single point with band energies (28 atoms, 56 k-points, bands at 4 k-points): 9 s on 16 vCPUs (AMD EPYC).", "Our DFT code, r²SCAN DFPT Γ-point phonons, permittivity and Born charges with their ground state (28 atoms, 24 k-points, further k-points of its own for the field's response): 86 s on 16 vCPUs (AMD EPYC).", "pydefect, finite-size charge corrections, 18 runs: 2 to 4 s each on 4 vCPUs (AMD EPYC), summing to 45 s.", "Its runs, timed or not, include those on the perfect crystal, and any on an element, but not those behind its hull of competing phases."]}}